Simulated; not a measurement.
{"formula": "NaCu4Sb2", "space_group": "R-3m", "property": "electron–phonon coupling and superconductivity", "method": {"name": "An attempt at harmonic phonons and their coupling to the electrons by linear response in r²SCAN, without spin–orbit coupling", "program": "dft", "known_error": "In our tests, several metals that have been made had an imaginary phonon in PBEsol, and of the 48 that didn't, three had one in r²SCAN."}, "structure": {"cell": {"a": 4.239, "c": 25.432}, "sites": [["Na", "3a", 0, 0, 0], ["Cu", "6c", 0, 0, 0.1431], ["Cu", "6c", 0, 0, 0.4505], ["Sb", "6c", 0, 0, 0.2481]], "relaxed_in": "r²SCAN", "starting_structure": "a calculated one from the Materials Project"}, "values": {"electron_phonon_coupling_lambda": null, "superconducting_temperature_K": null}, "ground_state": {"method": "r²SCAN", "program": "dft", "energy_above_hull_meV_per_atom": 10, "magnetic_order": "none"}, "notes_on_the_results": {"notes": ["No value is given. In r²SCAN it has an imaginary harmonic phonon, of 4.7i meV at q = (0.25, 0.25, 0) in the reciprocal axes of the cell that is given. The crystal may distort, or be held by its atoms' own motion, or the functional may be wrong. A mode this small can also come from too few k-points. In that phonon, Cu has 90% of the atoms' mean square displacement. That displacement is 79% along c and 21% in the plane of a and b. Of the mean square motion between Cu and its nearest neighbours (Cu and Sb), 2% is along the bonds and the rest across them."]}, "run_times": {"this_property": ["r²SCAN single point, 2 runs (7 atoms): 7 s (81 k-points) and 19 s (722 k-points) on 4 vCPUs (Intel Xeon).", "r²SCAN relaxation (7 atoms, 338 k-points, 3 steps): 17 s on 4 vCPUs (Intel Xeon).", "r²SCAN DFPT electron–phonon coupling with its ground state, Boltzmann resistivity and Eliashberg equations, stopped early after an imaginary phonon (7 atoms, 432 k-points, 16-point q-mesh): 97 s on 60 vCPUs (Intel Xeon).", "Together these used 1.7 vCPU-hours."]}}